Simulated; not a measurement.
{"formula": "Hf4Sn2CN", "space_group": "P-3m1", "property": "Bader charges", "method": {"name": "r²SCAN, with Bader's analysis of the density", "program": "our DFT code", "known_error": "In our tests on over 100 crystals, our DFT code's and VASP's mean charges of an element differed by 0.01 e in the median, and by about 0.3 e at most, in perchlorates, where our DFT code's match a calculation with all the electrons."}, "notes": ["Sites are numbered by element in the order of the structure's list, and are given only where an element's atoms differ by 0.05 e or more.", "A Bader charge is not an oxidation state: in a salt it's usually smaller, and in an alloy it also counts how the atoms share the space.", "Our own script averages the atoms' charges, and gives any maximum of the density on a bond between two like atoms of a non-metal or metalloid to those atoms.", "Electrons between the atoms, as in an electride, count as an atom's unless the density has a maximum there.", "The values leave out spin–orbit coupling."], "values": {"mean_charges_e": {"Hf": 1.57, "Sn": -1.01, "C": -2.26, "N": -2.02}, "charges_of_unlike_sites_e": {"Hf1": 1.62, "Hf2": 1.53}, "mean_basin_volumes_Å3": {"Hf": 14.0, "Sn": 26.7, "C": 13.9, "N": 12.4}}, "structure": {"cell": {"a": 3.293, "c": 14.441}, "sites": [["Hf", "2d", "1/3", "2/3", 0.0859], ["Hf", "2d", "1/3", "2/3", 0.4147], ["Sn", "2d", "1/3", "2/3", 0.7485], ["C", "1a", 0, 0, 0], ["N", "1b", 0, 0, 0.5]], "relaxed_in": "r²SCAN", "starting_structure": "a calculated one, made by putting other elements into a structure from the Materials Project or the Crystallography Open Database and relaxing it with the learned potential PET-OMat"}, "ground_state": {"method": "r²SCAN", "program": "our DFT code", "energy_above_hull_meV_per_atom": 34, "magnetic_order": "none"}, "run_times": {"this_property": ["Our DFT code, r²SCAN single point with Bader charges (8 atoms, 900 k-points): 26 s on 4 vCPUs (AMD EPYC)."]}}